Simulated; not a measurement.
{"formula": "Pt2Ag5Au5", "space_group": "C2/m", "property": "plasma frequency and Fermi velocity", "method": {"name": "r²SCAN", "program": "The DFT code and BoltzTraP2 26.3.1", "known_error": "In our tests on 28 metals, its plasma frequencies missed the measured ones by 13% in the median and were mostly too high, most of all in the magnets Fe and FeSn, at 1.7 and 2.6 times the measured."}, "notes": ["BoltzTraP2 interpolated the bands from 765 irreducible k-points. The sums over the Fermi surface are at 300 K, without spin–orbit coupling. The plasma frequency is Drude's, unscreened. All electrons are taken to have one mean free path λ, which isn't calculated. Correlations that make electrons heavier are left out."], "values": {"plasma_frequency_eV": 5.78, "rms_fermi_velocity_1e5_m_per_s": 9.66, "resistivity_times_mean_free_path_1e-16_ohm_m2": 14.9, "lowest_plasma_frequency_eV": 5.07, "highest_plasma_frequency_eV": 6.54, "resistivity_times_mean_free_path_along_best_axis_1e-16_ohm_m2": 12.4, "resistivity_times_mean_free_path_along_worst_axis_1e-16_ohm_m2": 18.3}, "structure": {"cell": {"a": 12.041, "b": 4.151, "c": 9.042, "beta": 115.77}, "sites": [["Pt", "4i", 0.4162, 0, 0.7477], ["Ag", "2a", 0, 0, 0], ["Ag", "4i", 0.0822, 0, 0.75], ["Ag", "4i", 0.1675, 0, 0.4997], ["Au", "2d", 0, 0.5, 0.5], ["Au", "4i", 0.2478, 0, 0.2491], ["Au", "4i", 0.3368, 0, 0.0006]], "relaxed_in": "r²SCAN", "starting_structure": "a calculated one from the Alexandria database"}, "ground_state": {"method": "r²SCAN", "program": "dft", "energy_above_hull_meV_per_atom": 21, "magnetic_order": "none"}, "notes_on_the_results": {"notes": ["The plasma frequency is 6.54 eV at 8° from [101], 5.64 along b and 5.07 at 10° from [10−1], with a root mean square of 5.78. On their own k-mesh, these sums have 0.23 states per eV and atom at the Fermi level.", "The resistivity times λ is 12.4 × 10⁻¹⁶ Ω m² at 9° from [101], 15.1 along b and 18.3 at 8° from [10−1], with a harmonic mean of 14.9."]}, "run_times": {"this_property": ["r²SCAN single point with band energies, 5 runs (12 atoms, 240 k-points): from 15 s (bands at 111 k-points) to 47 s (bands at 314 k-points) on 16 vCPUs, summing to 2.9 min.", "BoltzTraP2, band interpolation and Boltzmann transport, 3 runs (12 atoms, 6 bands): from 17 s (111 irreducible k-points) to 19 s (314 irreducible k-points) on 4 vCPUs (AMD EPYC), summing to 53 s.", "Together these used 49 vCPU-minutes."]}}